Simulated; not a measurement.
{"formula": "GdAg2", "space_group": "I4/mmm", "property": "relaxed structure and ground state", "method": {"name": "optB88-vdW", "program": "VASP 6.6.1", "in_general": "The crystal is relaxed with density functional theory in VASP, a plane-wave PAW code, using optB88-vdW, a nonlocal van der Waals functional, with spin. DFT starts from a learned potential's guess (PET-MAD or PET-OMat) where that lies near the starting structure, and from the starting structure too where the guess goes far. A few collinear magnetic orders are tried wherever a moment survives, and the relaxation keeps the starting symmetry unless such an order lowers it. All this is at 0 K, for perfectly ordered crystals, without zero-point energy, spin–orbit coupling or a Hubbard U. VASP gives the energies, forces and stresses, and our own optimiser moves the atoms and the cell, with the stress corrected for the finite cutoff."}, "values": {"volume_Å3_per_atom": 22.11, "density_g_per_cm3": 9.34, "formation_energy_eV_per_atom": -0.33, "band_gap_eV": 0.0, "magnetic_order": "antiferromagnetic", "net_spin_moment_μB_per_formula_unit": 0.0, "largest_atomic_spin_moment_μB": 6.97}, "structure": {"cell": {"a": 3.772, "c": 9.324}, "sites": [["Gd", "2a", 0, 0, 0], ["Ag", "4e", 0, 0, 0.3293]], "relaxed_in": "optB88-vdW", "starting_structure": "a measured one from the Crystallography Open Database", "before_relaxation": {"space_group": "I4/mmm", "cell": {"a": 3.743, "c": 9.352}, "sites": [["Gd", "2a", 0, 0, 0], ["Ag", "4e", 0, 0, 0.327]]}}, "measured": ["Measured at an unlisted temperature: a = 3.743 Å and c = 9.352 Å (Gignoux et al., Journal of Magnetism and Magnetic Materials, 1991; COD 1509804). The relaxed volume is 1.2% larger. In the measured cell, the relaxed fractional coordinates put every atom within 0.03 Å of its measured place."], "notes_on_the_results": {"notes": ["Relaxed GdAg₂: space group I4/mmm, 3 atoms in the primitive cell, 22.11 Å³ per atom, 9.34 g/cm³", "Neighbours: Gd has 10 Ag (2 at 3.07 and 8 at 3.11 Å) and 4 Gd at 3.77 Å. Ag has 5 Ag (4 at 3.05 and 1 at 3.18 Å) and 5 Gd (1 at 3.07 and 4 at 3.11 Å).", "Formation energy: −0.330 eV per atom, from hcp Gd (space group P6_3/mmc, antiferromagnetic in optB88-vdW, unlike the real metal) and fcc Ag (space group Fm-3m).", "Magnetism: antiferromagnetic, with no net moment. Spins are opposed in all of the Gd–Gd pairs at 3.77 Å and in none at 5.33 Å. The spins form alternating (110) layers, 2.7 Å apart. The moments within atomic spheres, whose radii are about 0.4 of each atom's shortest bond and so grow with it, are Gd ±6.97 μB.", "This is the lowest state found from four collinear starts. On the structure relaxed from parallel spins, rougher runs with fewer k-points give the states these energies in meV per Gd, by the share of Gd–Gd pairs that are opposed: this order (all at 3.77 Å, none at 5.33 Å and half at 5.37 Å), −7.1; half at 3.77 Å, all at 5.33 Å and half at 5.37 Å, −4.8; parallel, 0; none at 3.77 Å, none at 5.33 Å and all at 5.37 Å, +0.7. With the full k-points, and relaxed only where that promised a gain, this state lies 8.1 meV per Gd below parallel spins. This order promised next to none, so its structure is the one to which the parallel start relaxed.", "Band gap (optB88-vdW): none, so it is a metal. The density of states at the Fermi level, averaged over about 0.1 eV, is 0.60 per eV per atom."]}, "run_times": {"this_calculation": ["VASP, optB88-vdW single point, 9 runs (spin-polarised): from 32 s (3 atoms, 75 k-points, light settings) to 18 min (6 atoms, 800 k-points) on 16 vCPUs, summing to 41 min.", "The learned potential PET-OMat, finite-difference Hessian to precondition DFT's relaxation, 3 runs: from 7 s (3 atoms) to 8 s (6 atoms) on 4 vCPUs (Intel Xeon), summing to 23 s.", "VASP, optB88-vdW relaxation, 3 runs (spin-polarised): from 3.0 min (3 atoms, 288 k-points, 4 steps) to 14 min (6 atoms, 144 k-points, 3 steps) on 16 vCPUs, summing to 23 min.", "VASP, optB88-vdW single point with band energies (6 atoms, 800 k-points, bands at 166 k-points, spin-polarised): 17 min on 16 vCPUs (AMD EPYC).", "Together these used 21 vCPU-hours."]}}